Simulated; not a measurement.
{"formula": "Ca3Ag2Zn9", "space_group": "Immm", "property": "Bader charges", "method": {"name": "r²SCAN, with Bader's analysis of the density", "program": "our DFT code", "known_error": "In our tests on over 100 crystals, our DFT code's and VASP's mean charges of an element differed by 0.01 e in the median, and by about 0.3 e at most, in perchlorates, where our DFT code's match a calculation with all the electrons."}, "notes": ["Sites are numbered by element in the order of the structure's list, and are given only where an element's atoms differ by 0.05 e or more.", "A Bader charge is not an oxidation state: in a salt it's usually smaller, and in an alloy it also counts how the atoms share the space.", "Our own script averages the atoms' charges, and gives any maximum of the density on a bond between two like atoms of a non-metal or metalloid to those atoms.", "Electrons between the atoms, as in an electride, count as an atom's unless the density has a maximum there."], "structure": {"cell": {"a": 4.415, "b": 8.825, "c": 13.317}, "sites": [["Ca", "2a", 0, 0, 0], ["Ca", "4i", 0, 0, 0.2969], ["Ag", "4h", 0, 0.1937, 0.5], ["Zn", "2d", 0.5, 0, 0.5], ["Zn", "8l", 0, 0.2855, 0.1321], ["Zn", "8l", 0, 0.3544, 0.3305]], "relaxed_in": "r²SCAN", "starting_structure": "a calculated one from the Alexandria database"}, "values": {"mean_charges_e": {"Ca": 1.37, "Ag": -0.55, "Zn": -0.33}, "charges_of_unlike_sites_e": {"Zn1": -0.11, "Zn2": -0.33, "Zn3": -0.39}, "mean_basin_volumes_Å3": {"Ca": 14.0, "Ag": 22.2, "Zn": 19.2}}, "ground_state": {"method": "r²SCAN", "program": "our DFT code", "energy_above_hull_meV_per_atom": 9, "magnetic_order": "none"}, "run_times": {"this_property": ["Our DFT code, r²SCAN single point with Bader charges (14 atoms, 400 k-points): 20 s on 16 vCPUs (AMD EPYC)."]}}